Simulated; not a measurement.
{"material": "amorphous B₂Si₂O₇ on monolayer MoS₂", "family": "amorphous insulators on monolayer channels", "design": {"channel": "MoS2", "host": "B", "guest": "Si", "share": 0.5, "nitrogen": 0}, "what": "one cell of amorphous B₂Si₂O₇", "formula": "B22O77Si22", "method": "Quenched from the melt with the learned potential PET-MAD, which also gave the vibrations, and relaxed with its cell in r²SCAN (our DFT code). The gap with vibrations is from one snapshot, so its difference from the gap at rest is noisy. A gap is at Γ. It passes over one filled level for every 20 anions, and up to as many empty ones that are spread over fewer than ten atoms. The optical permittivity is from r²SCAN in VASP.", "check_against_measurements": {"summary": "This method failed its check, against 20 barriers for holes by photoemission on MoS₂ and WS₂ of one or more layers. A change of insulator was 1.31 eV off (root mean square), where 0.5 was allowed and predicting no change gives 1.28. The values were 1.0 eV off, and the worst, one each of TiO₂ and ZnO, 2.5 eV. Three changes of channel on silica were 0.95 eV off, against 0.57. Six conduction edges by internal photoemission were from 0.4 eV too low to 1.4 eV too high. These figures are from before hydrogen was tethered to the anions in the melt. The channel's gap, which the barrier for electrons subtracts, is unchecked, as are the density, the permittivity and the bonds.", "properties": {}}, "caveats": ["By our own rule, a cell is partly crystallised if its cations' strongest Bragg peak is over half a perfect crystal's. Glassy ones have 0.15 to 0.4 of it, and some lie between.", "The hybrid's gaps of these glasses can miss those of real films by about 2 eV either way. Silica's is 9.9 eV against a measured 8.9 (Afanas'ev and Stesmans, 2000)."], "quench_ps": 13.8, "partly_crystallised": false, "density_g_cm3": 1.787, "optical_permittivity_zz": 1.951, "gap_ev": {"r2scan": 6.637, "hse06": 7.679, "dielectric_dependent_pbe0": 11.083, "dielectric_dependent_pbe0_with_vibrations": 10.756}, "cations": {"B": {"anions_around": 2.955, "median_bond_angstrom": 1.367}, "Si": {"anions_around": 4.0, "median_bond_angstrom": 1.62}}, "largest_force_left_ev_angstrom": 0.019, "structure_from_learned_potential": {"lattice_angstrom": [[12.4, 0.0, 0.0], [0.0, 12.4, 0.0], [0.0, 0.0, 12.4]], "sites_fractional": [["O", 0.7022, 0.4756, 0.5174], ["O", 0.3972, 0.4251, 0.6058], ["O", 0.7878, 0.2335, 0.2374], ["O", 0.268, 0.8232, 0.7338], ["O", 0.9523, 0.1404, 0.3286], ["O", 0.7038, 0.3016, 0.0587], ["O", 0.8996, 0.631, 0.1678], ["Si", 0.1678, 0.7924, 0.6558], ["O", 0.4044, 0.9099, 0.8358], ["O", 0.2683, 0.1629, 0.8572], ["O", 0.6183, 0.3653, 0.2383], ["O", 0.4458, 0.2835, 0.3167], ["O", 0.5402, 0.4088, 0.4334], ["O", 0.2492, 0.0634, 0.2186], ["B", 0.98, 0.562, 0.8758], ["O", 0.0943, 0.4834, 0.6566], ["Si", 0.8883, 0.0665, 0.4168], ["B", 0.2322, 0.0989, 0.5056], ["O", 0.0077, 0.6718, 0.8821], ["Si", 0.8699, 0.3813, 0.844], ["O", 0.2205, 0.4151, 0.1678], ["Si", 0.2797, 0.6142, 0.3886], ["Si", 0.3248, 0.4969, 0.1777], ["B", 0.8582, 0.9463, 0.2411], ["Si", 0.9959, 0.326, 0.0594], ["O", 0.9669, 0.5118, 0.3284], ["B", 0.2102, 0.3646, 0.0694], ["O", 0.9706, 0.7202, 0.3461], ["O", 0.9632, 0.2178, 0.1252], ["B", 0.7662, 0.2355, 0.4963], ["B", 0.321, 0.4252, 0.9115], ["B", 0.1044, 0.6264, 0.9193], ["O", 0.2303, 0.0684, 0.0129], ["O", 0.1223, 0.3107, 0.0331], ["Si", 0.9143, 0.5065, 0.2078], ["O", 0.1959, 0.6697, 0.9568], ["B", 0.9352, 0.0366, 0.6264], ["O", 0.0615, 0.7643, 0.1575], ["O", 0.9631, 0.0357, 0.5182], ["O", 0.8248, 0.2782, 0.5784], ["Si", 0.9353, 0.2545, 0.6431], ["O", 0.026, 0.5992, 0.5202], ["B", 0.9569, 0.8517, 0.6741], ["O", 0.7999, 0.4452, 0.2016], ["O", 0.5304, 0.8098, 0.5373], ["B", 0.4843, 0.3125, 0.416], ["O", 0.5696, 0.332, 0.6857], ["O", 0.9163, 0.3329, 0.956], ["O", 0.226, 0.8651, 0.1111], ["Si", 0.6326, 0.2953, 0.7947], ["B", 0.4678, 0.8986, 0.5576], ["O", 0.3257, 0.7363, 0.3897], ["B", 0.0867, 0.5838, 0.6115], ["B", 0.1166, 0.8548, 0.1354], ["O", 0.2497, 0.1103, 0.4017], ["O", 0.4852, 0.9614, 0.6467], ["O", 0.2126, 0.0894, 0.6015], ["O", 0.338, 0.5454, 0.2964], ["Si", 0.2022, 0.9972, 0.1158], ["O", 0.3851, 0.921, 0.4888], ["O", 0.0774, 0.5158, 0.9128], ["B", 0.2782, 0.6003, 0.9874], ["Si", 0.4553, 0.3082, 0.6236], ["O", 0.3219, 0.5356, 0.9094], ["O", 0.9147, 0.7515, 0.6563], ["O", 0.614, 0.12, 0.9682], ["O", 0.9377, 0.1301, 0.6827], ["Si", 0.5148, 0.9131, 0.7663], ["B", 0.815, 0.7202, 0.6236], ["O", 0.0749, 0.9602, 0.1376], ["O", 0.6, 0.987, 0.8308], ["O", 0.5062, 0.2426, 0.1075], ["O", 0.2328, 0.925, 0.3492], ["O", 0.4363, 0.4337, 0.1584], ["Si", 0.595, 0.2433, 0.0112], ["O", 0.0355, 0.2931, 0.5681], ["O", 0.7831, 0.1328, 0.4586], ["B", 0.6437, 0.3966, 0.4699], ["O", 0.1989, 0.8218, 0.5327], ["Si", 0.7309, 0.3369, 0.1829], ["O", 0.8887, 0.5125, 0.8463], ["O", 0.8534, 0.0357, 0.1757], ["Si", 0.6067, 0.7524, 0.6273], ["O", 0.6535, 0.1651, 0.7853], ["O", 0.2265, 0.3856, 0.5276], ["O", 0.0645, 0.8619, 0.691], ["Si", 0.4978, 0.3304, 0.2054], ["O", 0.8669, 0.8442, 0.1995], ["Si", 0.9465, 0.7428, 0.2183], ["O", 0.1417, 0.6645, 0.6625], ["O", 0.7315, 0.7917, 0.617], ["B", 0.2428, 0.0675, 0.9034], ["O", 0.2976, 0.3693, 0.003], ["Si", 0.2869, 0.8489, 0.4413], ["O", 0.1795, 0.2972, 0.7187], ["O", 0.3074, 0.5582, 0.5037], ["O", 0.7997, 0.6137, 0.5971], ["O", 0.9895, 0.4369, 0.128], ["O", 0.1536, 0.6145, 0.3582], ["O", 0.3848, 0.2224, 0.6912], ["O", 0.8533, 0.9576, 0.3518], ["O", 0.7442, 0.3605, 0.8149], ["B", 0.7005, 0.5699, 0.5728], ["B", 0.2444, 0.0311, 0.3228], ["Si", 0.8907, 0.1567, 0.213], ["B", 0.6225, 0.0902, 0.8612], ["O", 0.3427, 0.3687, 0.8219], ["B", 0.3116, 0.4563, 0.5452], ["O", 0.5604, 0.3115, 0.9039], ["O", 0.8981, 0.9445, 0.6735], ["Si", 0.1331, 0.3644, 0.6176], ["O", 0.3078, 0.595, 0.0925], ["O", 0.2263, 0.9746, 0.8457], ["O", 0.9398, 0.3287, 0.7489], ["Si", 0.2904, 0.2582, 0.7736], ["B", 0.2982, 0.9029, 0.8043], ["O", 0.6857, 0.2951, 0.4522], ["O", 0.4628, 0.2512, 0.5047], ["Si", 0.028, 0.6104, 0.3913], ["O", 0.5626, 0.7921, 0.7445], ["O", 0.6077, 0.6228, 0.604]]}, "structure_after_r2scan": {"lattice_angstrom": [[13.126, -0.132, -0.774], [-0.132, 12.029, 0.131], [-0.774, 0.131, 12.336]], "sites_fractional": [["O", 0.705, 0.4717, 0.5181], ["O", 0.3948, 0.4244, 0.5966], ["O", 0.7826, 0.2509, 0.2588], ["O", 0.2838, 0.8269, 0.7238], ["O", 0.9399, 0.1491, 0.3557], ["O", 0.6957, 0.2962, 0.0657], ["O", 0.8937, 0.6429, 0.1607], ["Si", 0.1803, 0.7979, 0.6446], ["O", 0.432, 0.8757, 0.8412], ["O", 0.3118, 0.1294, 0.8492], ["O", 0.6156, 0.3791, 0.2296], ["O", 0.4616, 0.2727, 0.3032], ["O", 0.5423, 0.4038, 0.4329], ["O", 0.2418, 0.0797, 0.2065], ["B", 0.9745, 0.5706, 0.8772], ["O", 0.1227, 0.4788, 0.6703], ["Si", 0.8828, 0.0665, 0.4372], ["B", 0.2314, 0.114, 0.4913], ["O", 0.0105, 0.6804, 0.864], ["Si", 0.8632, 0.3876, 0.841], ["O", 0.2194, 0.4109, 0.1508], ["Si", 0.2635, 0.6066, 0.3775], ["Si", 0.3174, 0.4957, 0.1744], ["B", 0.8502, 0.9511, 0.257], ["Si", 0.9759, 0.3261, 0.0688], ["O", 0.9561, 0.5086, 0.3254], ["B", 0.1835, 0.3537, 0.059], ["O", 0.9844, 0.7224, 0.3451], ["O", 0.9394, 0.2291, 0.1485], ["B", 0.7653, 0.2303, 0.4976], ["B", 0.3047, 0.4055, 0.9177], ["B", 0.1024, 0.6305, 0.9076], ["O", 0.2216, 0.0739, 0.9952], ["O", 0.0915, 0.2994, 0.0505], ["Si", 0.9031, 0.5136, 0.1995], ["O", 0.1978, 0.6694, 0.9327], ["B", 0.9426, 0.0427, 0.6566], ["O", 0.0421, 0.786, 0.1549], ["O", 0.9559, 0.0398, 0.5472], ["O", 0.8387, 0.2839, 0.5646], ["Si", 0.938, 0.2661, 0.6521], ["O", 0.0476, 0.5827, 0.515], ["B", 0.9792, 0.8543, 0.6742], ["O", 0.7896, 0.4594, 0.1874], ["O", 0.5475, 0.8117, 0.5413], ["B", 0.4853, 0.3065, 0.4087], ["O", 0.569, 0.3302, 0.6735], ["O", 0.8996, 0.3256, 0.9556], ["O", 0.2006, 0.8745, 0.1101], ["Si", 0.6346, 0.298, 0.7892], ["B", 0.4751, 0.8872, 0.5602], ["O", 0.301, 0.7348, 0.3764], ["B", 0.1088, 0.5771, 0.613], ["B", 0.0974, 0.8743, 0.1266], ["O", 0.2453, 0.131, 0.3888], ["O", 0.4855, 0.9461, 0.6546], ["O", 0.2158, 0.0962, 0.5853], ["O", 0.3248, 0.5375, 0.2972], ["Si", 0.1889, 0.0116, 0.1013], ["O", 0.3911, 0.904, 0.4862], ["O", 0.0662, 0.5204, 0.9227], ["B", 0.2705, 0.5957, 0.9811], ["Si", 0.453, 0.3066, 0.615], ["O", 0.3089, 0.519, 0.9183], ["O", 0.9262, 0.7616, 0.6358], ["O", 0.5942, 0.1213, 0.9668], ["O", 0.9372, 0.1416, 0.7061], ["Si", 0.5294, 0.8947, 0.7742], ["B", 0.8256, 0.7297, 0.617], ["O", 0.066, 0.9855, 0.114], ["O", 0.6086, 0.9792, 0.8405], ["O", 0.502, 0.2589, 0.0879], ["O", 0.2347, 0.9392, 0.3433], ["O", 0.4229, 0.4359, 0.1581], ["Si", 0.5878, 0.2499, 0.0038], ["O", 0.0379, 0.2925, 0.5908], ["O", 0.7778, 0.124, 0.4642], ["B", 0.6424, 0.3893, 0.4748], ["O", 0.2032, 0.8268, 0.5214], ["Si", 0.7218, 0.3472, 0.1863], ["O", 0.8818, 0.5231, 0.8524], ["O", 0.8347, 0.0472, 0.1954], ["Si", 0.6277, 0.7518, 0.6349], ["O", 0.6526, 0.1638, 0.7941], ["O", 0.2204, 0.3739, 0.5364], ["O", 0.0827, 0.8636, 0.6739], ["Si", 0.499, 0.3355, 0.1955], ["O", 0.8631, 0.8531, 0.2076], ["Si", 0.944, 0.7542, 0.2182], ["O", 0.158, 0.6667, 0.6601], ["O", 0.7459, 0.7967, 0.6337], ["B", 0.2681, 0.0474, 0.9057], ["O", 0.2418, 0.3434, 0.976], ["Si", 0.2836, 0.8501, 0.4345], ["O", 0.2019, 0.2813, 0.7298], ["O", 0.2892, 0.5543, 0.4991], ["O", 0.806, 0.6238, 0.5785], ["O", 0.9711, 0.4467, 0.1235], ["O", 0.1424, 0.595, 0.3392], ["O", 0.3942, 0.2248, 0.6925], ["O", 0.855, 0.9531, 0.3689], ["O", 0.7434, 0.3646, 0.8003], ["B", 0.7111, 0.5715, 0.5678], ["B", 0.2418, 0.0477, 0.3123], ["Si", 0.8751, 0.1704, 0.236], ["B", 0.6185, 0.0881, 0.8673], ["O", 0.3608, 0.3502, 0.8516], ["B", 0.3016, 0.45, 0.5435], ["O", 0.5715, 0.3236, 0.8911], ["O", 0.933, 0.9451, 0.7113], ["Si", 0.145, 0.3546, 0.6311], ["O", 0.2995, 0.601, 0.0901], ["O", 0.2703, 0.9398, 0.8759], ["O", 0.933, 0.3504, 0.7503], ["Si", 0.3151, 0.2437, 0.7809], ["B", 0.3282, 0.8822, 0.8122], ["O", 0.6757, 0.2824, 0.4638], ["O", 0.4497, 0.2504, 0.4947], ["Si", 0.0328, 0.6023, 0.3856], ["O", 0.5881, 0.7807, 0.7508], ["O", 0.6296, 0.6196, 0.6079]]}, "run_times": ["r²SCAN and HSE06 on the channel in our DFT code, 2 runs (3 to 12 atoms): 8 to 30 s each on 16 vCPUs (AMD EPYC, Intel Xeon).", "melt, quench and vibrations of the glass with PET-MAD, 6 runs (121 atoms): 1,122 to 1,188 s each on 4 vCPUs (Intel Xeon).", "r²SCAN relaxation of the glass in our DFT code, 6 runs (121 atoms): 136 to 361 s each on 16 vCPUs (AMD EPYC, Intel Xeon).", "levels of the glass in our DFT code, once with HSE06 and twice with dielectric-dependent PBE0, 6 runs (121 atoms): 180 to 384 s each on 16 vCPUs (AMD EPYC, Intel Xeon).", "melt and quench of the film with PET-MAD, 16 runs (144 atoms): 897 to 1,609 s each on 4 vCPUs (AMD EPYC, Intel Xeon).", "relaxation of the sheet on the film with PET-MAD and D3, 16 runs (180 atoms): 294 to 1,223 s each on 4 vCPUs (AMD EPYC, Intel Xeon).", "r²SCAN+rVV10 relaxation of the stack in our DFT code, 16 runs (180 atoms): 64 to 187 s each on 16 vCPUs (AMD EPYC, Intel Xeon)."]}